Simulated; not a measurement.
{"formula": "Y2Sc2O", "space_group": "P4/mmm", "property": "surface energy and work function", "of": {"face": "(1 0 0)", "terminations": ["YScO, with YSc at 2.54 Å beneath it as cut", "YSc, with YScO at 2.54 Å beneath it as cut"]}, "method": {"name": "r²SCAN on a slab", "program": "dft", "known_error": "In our r²SCAN tests, work functions were 0.2 eV too low on average and up to 0.7 (37 faces of 16 crystals), and five elements' mean surface energies within 21% of measurement; compounds' are untested."}, "notes": ["The surface stress is rough: in our test on one face of a metal, it went from 0.8 to 1.9 N/m with the mesh and the thickness.", "The cut breaks 18.6 Y–Sc (3.31 Å), 9.3 Sc–Sc (3.59 Å), 9.3 Y–Y (3.59 Å) and 4.7 Y–O (2.54 Å) bonds per nm², for the two new faces together.", "The slab's two sides differ, so its energy and stress are their means, and any pair of numbers is in the order of the terminations.", "The slab is bare and stoichiometric. A learned potential (PET-OMat) chose its cut and starting positions, from which r²SCAN relaxed it, with its middle held. A reconstruction may have been missed, and no other thickness was tried."], "structure": {"cell": {"a": 5.084, "c": 4.229}, "sites": [["Y", "2e", 0, 0.5, 0.5], ["Sc", "1a", 0, 0, 0], ["Sc", "1c", 0.5, 0.5, 0], ["O", "1b", 0, 0, 0.5]], "relaxed_in": "r²SCAN", "starting_structure": "a calculated one from the Alexandria database", "slab": {"atoms": 15, "thickness_A": 15.3, "surface_cell": {"a": 4.23, "b": 5.08, "gamma": 90.0}}}, "values": {"mean_surface_energy_J_per_m2": 1.08, "work_function_eV": [3.04, 3.32], "mean_tensile_surface_stress_averaged_over_directions_N_per_m": 1.3, "outer_atoms_move_out_from_slab_middle_A": [{"Y": -0.08, "Sc": 0.05, "O": 0.02}, {"Y": -0.19, "Sc": 0.08}]}, "ground_state": {"method": "r²SCAN", "program": "dft", "energy_above_hull_meV_per_atom": 82, "magnetic_order": "none"}, "run_times": {"this_property": ["The learned potential PET-OMat, first guess at the structure, which DFT may not use (5 atoms): 9 s on 4 vCPUs (AMD EPYC).", "The learned potential PET-OMat, screening and relaxations of candidate slabs, 3 runs (at most 112 atoms): from 41 s (1 face) to 3.5 min (12 faces) on 16 vCPUs (AMD EPYC), summing to 5.0 min.", "r²SCAN relaxation in a fixed cell, 2 runs (cell with vacuum): 55 s (15 atoms, 72 k-points, 4 steps) and 2.0 min (20 atoms, 64 k-points, 5 steps) on 4 vCPUs (Intel Xeon).", "r²SCAN single point, 4 runs: from 12 s (5 atoms, 1,859 k-points) to 43 s (20 atoms, 121 k-points, cell with vacuum) on 4 vCPUs, summing to 1.9 min.", "r²SCAN relaxation in a fixed cell, 2 runs (cell with vacuum): 45 s (20 atoms, 54 k-points, 4 steps) and 62 s (40 atoms, 27 k-points, 6 steps) on 16 vCPUs (AMD EPYC).", "r²SCAN single point, 3 runs: from 17 s (10 atoms, 988 k-points) to 76 s (40 atoms, 52 k-points, cell with vacuum) on 16 vCPUs (AMD EPYC), summing to 2.1 min.", "r²SCAN single point (5 atoms, 1,976 k-points): 37 s on 4 vCPUs (AMD EPYC).", "Together these used 2.7 vCPU-hours.", "These runs were for 4 cuts of its faces together."]}}